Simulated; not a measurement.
{"formula": "Co2Ge", "space_group": "Pnma", "property": "dilute substitutional solute", "of": {"solute": "As"}, "method": {"name": "r²SCAN supercell, relaxed in a fixed cell and corrected for its strain", "program": "dft", "known_error": "In pure non-magnetic metals, plain r²SCAN missed 22 measured heats of solution by 0.13 eV on average and up to 0.5, 32 changes of volume by 0.6 Å³ and up to 3.8, with transition metals' the worst, and 18 bindings with a vacancy by 0.07 eV and up to 0.2, and all three heats at saturation were 0.3 to 0.7 eV too high; no compound was checked; no magnet was checked in this functional."}, "notes": ["One atom of As took the place of one of Ge or Co in a ferromagnetic supercell of 72 atoms that repeats every 9.5 Å, and the atoms were relaxed in the fixed cell. Each of three unlike sites was calculated.", "An element's sites are numbered in the order in which the structure lists them.", "The remaining notes are on the crystal's structure and ground state.", "r²SCAN puts the magnetic metals Cr, Fe and Co too low in energy beside many of their compounds, so one that has been made can seem unstable, most of all where that element is among its competing phases.", "r²SCAN can give a metal moments that are too large, or that the real one lacks, and can choose the wrong order."], "structure": {"cell": {"a": 4.988, "b": 3.819, "c": 7.144}, "sites": [["Co", "4c", 0.0365, 0.25, 0.2236], ["Co", "4c", 0.1743, 0.25, 0.5624], ["Ge", "4c", 0.2033, 0.25, 0.8954]], "relaxed_in": "r²SCAN", "starting_structure": "a calculated one from the Materials Project"}, "values": {"replaces": "Ge", "heat_of_solution_from_its_element_eV": -0.18, "chemical_potential_of_the_replaced_atom_for_that_heat_from_its_element_eV": -0.21, "heat_of_solution_at_saturation_eV": 0.28, "change_of_volume_Å3_per_solute_atom": 0.2}, "ground_state": {"method": "r²SCAN", "program": "dft", "energy_above_hull_meV_per_atom": 81, "magnetic_order": "ferromagnetic"}, "notes_on_the_results": {"notes": ["Its heat of solution on Ge is −0.18 eV, counted from black As (space group Cmce, not its usual form), so dissolving it gives off heat. By these energies the host lies above a mixture of other phases, and so can't grow in equilibrium. The conditions that those would set stand in for its growth, with a chemical potential, counted from the element at 0 K, of −0.21 eV for Ge. The heat would be 1.56 eV on Co1 and 1.82 eV on Co2. At saturation the heat on Ge is 0.28 eV, with chemical potentials, counted from the elements at 0 K, of −0.47 eV for As and −0.21 eV for Ge, in equilibrium with solid CoGe (structure by analogy) and solid Co₂GeAs from Alexandria. That heat depends on how stable solid CoGe and solid Co₂GeAs really are, for which only a predicted structure was used. The higher the heat at saturation, the less dissolves. The host lies 81 meV per atom above its competing phases of other formulas, and is taken as level with them for the chemical potentials, which is a convention: setting them by the host and some of those phases could move a heat by many times that much.", "With the As on Ge, relaxing moves the nearest atoms: 10 Co by 0.01 Å inwards on average. The As stays on the site, and as nearest neighbours has 10 Co at 2.30 to 2.69 Å. By the cell's stress and the host's bulk modulus, each atom of As would hardly change the crystal's volume, by 0.2 Å³. The As has next to no moment. It changes the crystal's net moment by −0.45 μB.", "On Co1 the As would change the volume by +7.6 Å³, and has 8 Co at 2.31 to 3.04 Å and 5 Ge at 2.68 to 2.86 Å. On Co2 it would change the volume by +10.0 Å³, and has 8 Co at 2.40 to 2.78 Å and 5 Ge at 2.50 to 2.97 Å.", "No site between the atoms was calculated. Each cell was relaxed again after the As had been pushed 0.3 Å off its place, so that no symmetry could hold it. That gained no more than 0.02 eV. A lower form may still have been missed. Zero-point motion and the entropy of vibrations are left out."]}, "run_times": {"this_property": ["Choice of a supercell: 2 s on 16 vCPUs (AMD EPYC).", "r²SCAN single point (12 atoms, 1,080 k-points, spin-polarised): 2.2 min on 16 vCPUs (AMD EPYC).", "r²SCAN single point, 5 runs (spin-polarised): from 1.7 min (12 atoms, 1,080 k-points) to 19 min (72 atoms, 180 k-points) on 16 vCPUs (AMD EPYC), summing to 56 min.", "r²SCAN relaxation in a fixed cell, 9 runs (72 atoms, 24 k-points, spin-polarised): from 4.2 min (5 steps) to 6.0 min (6 steps) on 16 vCPUs (AMD EPYC), summing to 45 min.", "Together these used 28 vCPU-hours.", "Its runs, timed or not, include those on the perfect crystal, but not any shared ones behind its elements' energies and its competing phases."]}}